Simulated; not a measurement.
{"formula": "CuPtRhS4", "space_group": "Imma", "property": "relaxed structure and formation energy", "method": {"name": "r²SCAN", "program": "dft", "known_error": "On compounds other than oxides and halides in our tests, it missed measured formation enthalpies by 0.06 eV per atom and volumes by 1.6% on average. Its competing phases and elements may have used any of our builds. Put on one zero, their energies agreed within 0.13 meV per atom in nine of ten, but about one magnetic run in fifty ended in another state."}, "notes": ["A learned potential took the relaxation's first steps, and DFT finished it. No distortion of lower symmetry was looked for, except any that an order of spins or orbitals brings, so the crystal may be unstable against one.", "The values with spin–orbit coupling rest on a further run, with no atom moved. All the others leave it out.", "The hull is built from a list of measured and predicted phases of these elements, in the same method. Most of those were relaxed by a learned potential and then loosely by DFT, which in a few left the potential's cell as it was.", "In our tests the cohesive energies of 22 transition metals missed by 0.4 eV per atom on average, and a compound carries its elements' errors in proportion.", "A label such as S1 counts that element's sites, in the structure's order.", "The formation energy is relative to fcc Cu, fcc Pt, fcc Rh and orthorhombic S₈.", "Our list of phases has no other structure of this formula, so none was compared.", "r²SCAN puts Cu's and Ag's filled d levels too high, so such a compound's gap is typically 0.6 to 1.1 eV too narrow, and can close."], "caution": "Some of these results are doubtful; see the notes after them.", "values": {"formation_energy_eV_per_atom": -0.553, "energy_above_hull_meV_per_atom": 0, "cohesive_energy_eV_per_atom": 4.39, "band_gap_eV": 0.66, "gap_is_direct": false, "least_direct_gap_eV": 0.8, "density_g_per_cm3": 6.73, "volume_Å3_per_atom": 17.27, "magnetic_order": "none", "formation_energy_with_spin_orbit_eV_per_atom": -0.555, "band_gap_with_spin_orbit_eV": 0.69, "least_direct_gap_with_spin_orbit_eV": 0.81, "dimensions_of_bonding": 3, "is_polar": false, "nearest_neighbours_Å": {"Cu–S": 2.29, "Rh–S": 2.37, "Pt–S": 2.39}, "neighbours": {"Cu": "4 S (2 at 2.29 and 2 at 2.32 Å) [CuS₄ tetrahedron, angles 106 to 113°]", "Pt": "6 S at 2.39 Å [PtS₆ octahedron, angles 85 to 95°]", "Rh": "6 S at 2.37 Å [RhS₆ octahedron, angles 86 to 94°]", "S1": "1 Cu at 2.29 Å, 2 Rh at 2.37 Å and 1 Pt at 2.39 Å", "S2": "1 Cu at 2.32 Å, 1 Rh at 2.37 Å and 2 Pt at 2.39 Å"}, "shortest_distances_of_other_pairs_Å": {"Rh–Rh": 3.48, "Pt–Rh": 3.5, "Pt–Pt": 3.52}, "lowest_mixture_of_other_formulas": [{"formula": "CuPt2S4", "space_group": "P2/m", "share_of_atoms": 0.5, "formation_energy_eV_per_atom": -0.44, "structure_is_from": "the Materials Project"}, {"formula": "CuRh2S4", "space_group": "Fd-3m", "share_of_atoms": 0.5, "formation_energy_eV_per_atom": -0.576, "structure_is_from": "the Materials Project"}], "energy_above_that_mixture_meV_per_atom": -45}, "structure": {"cell": {"a": 6.953, "b": 7.032, "c": 9.889}, "sites": [["Cu", "4e", 0, 0.25, 0.6298], ["Pt", "4a", 0, 0, 0], ["Rh", "4c", 0.25, 0.25, 0.25], ["S", "8h", 0, 0.021, 0.2415], ["S", "8i", 0.2326, 0.25, 0.0107]], "relaxed_in": "r²SCAN", "before_relaxation": {"source": "a calculated one from the Alexandria database", "space_group": "Imma", "cell": {"a": 7.013, "b": 7.089, "c": 9.972}, "sites": [["Cu", "4e", 0, 0.25, 0.6302], ["Pt", "4a", 0, 0, 0], ["Rh", "4c", 0.25, 0.25, 0.25], ["S", "8h", 0, 0.0222, 0.241], ["S", "8i", 0.2315, 0.25, 0.0114]]}}, "notes_on_the_results": {"notes": ["With a gap as narrow as this crystal's, r²SCAN can put the wrong valley lowest, as it does in Ge.", "Through its 4 S, Cu shares corners with 6 Pt and 6 Rh. Through its 6 S, Pt shares edges with 2 Pt and 4 Rh, and corners with 6 Cu. Through its 6 S, Rh shares edges with 4 Pt and 2 Rh, and corners with 6 Cu.", "The relaxed crystal is itself among the listed phases, one from Alexandria.", "No moments survive from a start with parallel spins.", "The band gap is indirect, from a point near k = (0.33, 0.35, 0.45) to a point near k = (0.52, 0.43, 0). The least direct gap lies at the zone-boundary point k = (0, 0, 1). Here k is in the reciprocal axes of the conventional cell."]}, "run_times": {"relaxation_and_ground_state": ["The learned potential PET-MAD, first guess at the structure, which DFT may not use (14 atoms): 12 s on 4 vCPUs (AMD EPYC).", "r²SCAN single point, 4 runs (14 atoms): from 11 s (48 k-points) to 23 s (6×6×6 k-mesh) on 4 vCPUs (AMD EPYC), summing to 73 s.", "r²SCAN relaxation (14 atoms, 72 k-points, 5 steps): 9 s on 16 vCPUs (AMD EPYC).", "r²SCAN single point with band energies, 3 runs (14 atoms, 5×5×5 k-mesh): from 9 s (bands at 42 k-points) to 12 s (bands at 45 k-points) on 16 vCPUs (AMD EPYC), summing to 31 s.", "r²SCAN+SOC single point with band energies (14 atoms, 48 k-points, bands at 12 k-points): 13 s on 16 vCPUs (AMD EPYC).", "Together these used 20 vCPU-minutes."]}}